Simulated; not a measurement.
{"formula": "MgHg3Te4", "space_group": "Pmn2_1", "property": "band gap's change with temperature", "method": {"name": "the non-adiabatic theory of Allen, Heine and Cardona, with r²SCAN's electrons and harmonic phonons from displaced atoms in a supercell", "program": "VASP 6.6.1, with our DFT code for the Born charges and the electronic permittivity; UPET 0.3.1 for the learned potentials; phonopy 4.13.0 to test the phonons; and our own scripts for the force constants, the longest polar waves and Fröhlich's estimate", "known_error": "In our tests on tetrahedral group IV, III–V and II–VI semiconductors, 12 slopes near 300 K were typically 12% off measurement, mostly too gentle, and 15 zero-point shifts 40% off (most against the values in Miglio et al., arXiv:2011.12765), mostly too large in size, but other crystals may err far more: in LiH the method missed nearly all of the gap's measured fall from 0 to 300 K."}, "notes": ["The phonons were calculated in one supercell, of 64 atoms and with one wave vector for its electrons, and interpolated to a mesh of 8×10×10, with a correction for longer polar waves.", "The interpolation has the atoms' dipoles but not their quadrupoles, which overstates the piezoelectric coupling to sound, and can steepen the gap's fall by a few hundredths of a meV/K.", "With Te and Hg, spin–orbit coupling can change an edge and its shift.", "Each shift, and each change of the cell, is from the static crystal, whose atoms are at rest. A band edge's shift is positive upward in energy. The edges' wave vectors are the ground state's, and a real or warm crystal may order its valleys otherwise. Excitons, spin–orbit coupling and the phonons' anharmonicity are left out.", "The vibrations are calculated without rVV10, in the cell that was relaxed with it.", "The real gap of some compounds of Hg widens with warming. If this is such a crystal, even the slope's sign may be wrong. After our tests, and with our DFT code, this method gave PbTe +0.03 meV/K in all and −0.08 at a fixed lattice, against a measured +0.3 to +0.5 (quoted in arXiv:1809.02643).", "Fröhlich's binding, αħω, is what the field of the polar phonons alone would give a carrier at its band edge, and is only for comparison. Its mass is the square of the mean of √m over directions and over the edge's bands, a polar phonon's energy from the edge.", "The remaining notes are on the crystal's structure and ground state.", "The ground state's band edges weren't searched for again with spin–orbit coupling, so its gap with that may be too wide. The ground state's two gaps alone don't show whether spin–orbit coupling has inverted the bands.", "With spin–orbit coupling a gap in r²SCAN+rVV10 is usually too narrow, unless the bands are inverted, so it needn't be nearer the real one than the gap without."], "caution": "Some of these results are doubtful; see the notes after them.", "structure": {"cell": {"a": 9.175, "b": 7.948, "c": 7.549}, "sites": [["Mg", "2a", 0, 0.1667, 0], ["Hg", "2a", 0, 0.834, 0.5015], ["Hg", "4b", 0.2501, 0.6662, 0.0017], ["Te", "2a", 0, 0.1676, 0.3693], ["Te", "2a", 0, 0.8371, 0.8761], ["Te", "4b", 0.2475, 0.3315, 0.8764]], "relaxed_in": "r²SCAN+rVV10", "starting_structure": "a calculated one from the Alexandria database"}, "values": {"slope_at_300_K_meV_per_K": null, "zero_point_shift_meV": null, "shift_at_300_K_meV": null}, "ground_state": {"method": "r²SCAN+rVV10", "program": "our DFT code", "energy_above_hull_meV_per_atom": 18, "band_gap_eV": 0.45, "band_gap_with_spin_orbit_eV": 0.21, "magnetic_order": "none"}, "notes_on_the_results": {"notes": ["No value is given.", "In r²SCAN a phonon branch is imaginary or nearly so between the wave vectors that were calculated.", "Either the crystal is close to a distortion or the interpolation fails, and harmonic averages can't be trusted.", "The run's numbers follow all the same, and may be far off.", "At a fixed lattice, zero-point motion moves the valence edge (at Γ) by +18 meV and the conduction edge (at Γ) by −7, and so the gap by −25.", "At 300 K these are +34, +83 and +48 meV.", "For comparison, the long-range field of polar phonons alone would bind a hole by 12 meV (α = 0.84, with ⟨√m⟩² = 0.44 electron masses), and an electron by 4 meV (α = 0.28, with ⟨√m⟩² = 0.048 electron masses).", "That is Fröhlich's αħω, with ε∞ = 9.8, ε₀ = 15.7 and a mean polar phonon of 14 meV.", "The phonons' mean energy is 13 meV.", "The atoms' root mean square displacements along one axis at 0 and 300 K are, in pm: Mg 6.5 and 16.1; Te 4.4 and 15.8; Hg 5.0 and 22.1.", "The thermal expansion is left out, since in the learned potential PET-OMAD, which relaxes the structure in place of DFT, some modes change so steeply with strain that the approximation fails by 300 K, as it does near a soft mode or in a very anharmonic crystal.", "Taken at face value it gives a mean linear coefficient of 6.2 × 10⁻⁶/K.", "Without the expansion there are no totals.", "At a fixed lattice, the gap changes by +0.232 meV/K near 300 K.", "None of these shifts is settled.", "Halving that mesh moves the shifts at 0 and 300 K by 15 and 11 meV, and the slope by 0.02 meV/K.", "Some phonons come out imaginary or next to zero from the interpolation, and the imaginary ones are left out.", "Hg moves so far that anharmonicity, which is left out, probably matters at 300 K.", "A second run, in a supercell of 128 atoms, didn't finish.", "In VASP's runs for the vibrations, the gap between the wave vectors of the ground state's edges is 0.47 eV before any shift.", "The remaining notes are on the crystal's structure and ground state.", "In r²SCAN+rVV10, a gap as narrow as this crystal's is often half the real one, or less."]}, "run_times": {"this_property": ["Our DFT code, r²SCAN single point (16 atoms, 72 k-points): 52 s on 4 vCPUs (AMD EPYC).", "Our DFT code, r²SCAN DFPT permittivity and Born charges with their ground state (16 atoms, 72 k-points, further k-points of its own for the field's response): 2.7 min on 16 vCPUs (AMD EPYC).", "The learned potential PET-OMAD, relaxation, and quasi-harmonic phonons in supercells (16-atom unit cell): 1.8 min on 4 vCPUs (Intel Xeon)."]}}